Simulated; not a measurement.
{"formula": "Li5NCl2", "space_group": "R-3m", "property": "spin–orbit splittings at the band edges", "method": {"name": "r²SCAN with spin–orbit coupling", "program": "dft", "known_error": "In our tests on 11 semiconductors with no atom heavier than tellurium, r²SCAN's split-off energies were typically 5% under the measured ones (in Carrier and Wei, arXiv:cond-mat/0403409), while its gaps are usually too narrow, and its spin splittings have had only one test against measurement (Sakano et al., arXiv:1205.3005)."}, "notes": ["The bands, and so the gap, were made self-consistent with spin–orbit coupling, with no atom moved.", "The crystal has an inversion, which with time reversal keeps every level twofold, so no band's spins are split.", "Coordinates of k are in the reciprocal axes of the conventional cell.", "The remaining notes are on the crystal's structure and ground state.", "The gap in r²SCAN is typically 20 to 30% too narrow, by our tests."], "structure": {"cell": {"a": 3.623, "c": 28.568}, "sites": [["Li", "3a", 0, 0, 0], ["Li", "6c", 0, 0, 0.1741], ["Li", "6c", 0, 0, 0.4333], ["N", "3b", 0, 0, 0.5], ["Cl", "6c", 0, 0, 0.2817]], "relaxed_in": "r²SCAN", "starting_structure": "a calculated one from the Materials Project"}, "values": {"r²SCAN_gap_without_the_coupling_eV": 2.56, "r²SCAN_gap_with_the_coupling_eV": 2.55, "valence_top_at": "zone-boundary point k = (0, 0, 1.5)", "conduction_bottom_at": "zone-boundary point k = (0.5, 0, 0.5)", "valence_spin_splitting_meV": 0, "valence_spin_splitting_coefficient_α_eV_Å": 0, "conduction_spin_splitting_meV": 0, "conduction_spin_splitting_coefficient_α_eV_Å": 0}, "ground_state": {"method": "r²SCAN", "program": "dft", "energy_above_hull_meV_per_atom": 0, "magnetic_order": "none"}, "notes_on_the_results": {"notes": ["Without the coupling, neither edge is a threefold level that lies clear of the other bands, so no split-off energy is given."]}, "run_times": {"this_property": ["r²SCAN+SOC single point with band energies (8 atoms, 100 k-points, with a search for the band edges over many further k-points): 6 s on 16 vCPUs (AMD EPYC)."]}}